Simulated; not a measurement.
{"formula": "Fr4AtBr3", "space_group": "Cmmm", "property": "band gap", "method": {"name": "HSE06, without phonons or spin–orbit coupling, but for the values that name the coupling", "program": "dft", "known_error": "We have no test against measurement on compounds of At, and in our tests on ten ionic halides to which it gave 4 to 6 eV, HSE06 was 1.1 to 2.6 eV narrower than the measured band gap."}, "notes": ["The change that spin–orbit coupling makes to the gap is from HSE06 made self-consistent with it.", "The remaining notes are on the crystal's structure and ground state.", "Nearly all the compounds of At and Fr from which the hull is built are copies of like elements' compounds, so a missing competing phase is likelier than usual.", "Spin–orbit coupling, left out unless a result names it, is strong in At. In our r²SCAN tests it raised four astatides' formation energies by 0.2 eV per At atom, lowered KAtF₄'s by as much, and narrowed the astatides' gaps by up to 0.9 eV."], "structure": {"cell": {"a": 10.65, "b": 15.058, "c": 5.318}, "sites": [["Fr", "4g", 0.2335, 0, 0], ["Fr", "4j", 0, 0.2421, 0.5], ["At", "2c", 0.5, 0, 0.5], ["Br", "2d", 0, 0, 0.5], ["Br", "4e", 0.25, 0.25, 0]], "relaxed_in": "r²SCAN+rVV10", "starting_structure": "a guess, made by putting other elements into another crystal's structure, with its cell estimated from like compounds, by learned potentials and a fit to DFT's volumes"}, "values": {"band_gap_eV": 4.17, "gap_type": "direct", "valence_top_at": "Γ", "conduction_bottom_at": "Γ", "least_direct_gap_eV": 4.17, "band_gap_with_spin_orbit_eV": 3.41, "least_direct_gap_with_spin_orbit_eV": 3.41}, "ground_state": {"method": "r²SCAN+rVV10", "program": "dft", "energy_above_hull_meV_per_atom": 67, "band_gap_eV": 3.64, "band_gap_with_spin_orbit_eV": 2.95, "magnetic_order": "none"}, "run_times": {"this_property": ["HSE06 single point with band energies (8 atoms, 12 k-points, bands at 4 k-points): 15 s on 16 vCPUs (Intel Xeon).", "HSE06 single point (8 atoms, 12 k-points): 12 s on 16 vCPUs (Intel Xeon).", "HSE06+SOC single point (8 atoms, 12 k-points): 4.3 min on 32 vCPUs (Intel Xeon).", "Together these used 2.4 vCPU-hours."]}}